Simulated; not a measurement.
{"formula": "Sm3Ru", "space_group": "Pnma", "property": "orbital make-up of the electronic states", "method": {"name": "r²SCAN, with Löwdin's projections of the states", "program": "our DFT code", "known_error": "In our tests on 61 crystals, our DFT code and VASP agreed within 0.05 eV on a centre and 1 point on a share nine times in ten, but another choice of orbitals often changes a share by 10 to 60% of itself, and typically moves a centre by 0.1 eV, or by 0.3 for an early metal's d and 0.7 for a metal's p."}, "notes": ["Our DFT code projects the states on free atoms' orbitals, made orthogonal by Löwdin's method, and our own script averages over energy, so counts and shares are approximate.", "A shell's centre is the mean energy of the middle 80% of its filled states, over all its element's atoms, and its marks are the means around their 10% and 90% points. Its count includes its share of the bonds, so a formally empty shell has one too.", "Energies are from the Fermi level, and states are counted down to −12 eV, or −17 for Sm 5d. A shell may have gaps between its marks, so its centre is a mean and needn't be a level. Weight in a distant band can pull a mark far out, and the centre too.", "Densities of states are of both spins, and are converged to about 5%, except beside narrow peaks and in dips. Those at the Fermi level are averaged over about 0.1 eV, so beside a steep edge they take in its tail.", "The rest of the states lies in shells that aren't named, such as most elements' outer s, or in no orbital, as between the atoms. Most metals' empty p shells aren't projected on, so their neighbours' counts and shares take in part of that weight.", "The d shell of Sm is wide enough to take in part of the neighbours' states, so its weight in the filled states and at the Fermi level can be too high.", "The remaining notes are on the crystal's structure and ground state.", "Sm is calculated as trivalent, with its 4f electrons held in the core, so their moment and levels are left out. Its PAW file is pslibrary's, regenerated with an added f projector that was set by agreement with VASP."], "values": {"filled_shells": {"Sm 5d": {"electrons_per_atom": 2.1, "centre_eV": -1.6, "lower_mark_eV": -2.7, "upper_mark_eV": -0.3}, "Ru 4d": {"electrons_per_atom": 7.5, "centre_eV": -2.02, "lower_mark_eV": -2.7, "upper_mark_eV": -1.2}}, "states_at_the_fermi_level_per_eV_per_atom": 0.79, "mean_states_per_eV_per_atom_in_ranges_from_the_fermi_level": {"−1.5 to 0 eV": 0.79, "−0.3 to 0 eV": 0.84, "0 to 0.3 eV": 0.99, "0 to 1.5 eV": 1.16}, "shares_at_the_fermi_level_percent": {"Sm 5d": 75, "Ru 4d": 12, "the rest": 13}, "states_at_the_fermi_level_per_eV_per_atom_of_its_element": {"Sm 5d": 0.79, "Ru 4d": 0.38}}, "structure": {"cell": {"a": 7.336, "b": 9.494, "c": 6.463}, "sites": [["Sm", "4c", 0.0468, 0.25, 0.1394], ["Sm", "8d", 0.1758, 0.0675, 0.6727], ["Ru", "4c", 0.389, 0.25, 0.9603]], "relaxed_in": "r²SCAN", "starting_structure": "a calculated one from the Materials Project"}, "ground_state": {"method": "r²SCAN", "program": "our DFT code", "energy_above_hull_meV_per_atom": 0, "magnetic_order_without_4f_moments": "none"}, "notes_on_the_results": {"notes": ["Within 1.5 eV of the Fermi level the density of states, per eV and atom and averaged over about 0.1 eV, is highest (1.56) at +0.95 eV. Within 1.5 eV of the Fermi level it is lowest (0.57) at −0.85 eV."]}, "run_times": {"this_property": ["Our DFT code, r²SCAN single point with density of states (16 atoms, 120 k-points, 630-point k-mesh for the density of states): 76 s on 16 vCPUs (AMD EPYC)."]}}